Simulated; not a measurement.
{"formula": "Ba2ZnBi2", "space_group": "Ibam", "property": "point defect", "of": {"defect": "Bi vacancy"}, "method": {"name": "r²SCAN+rVV10 supercell at one k-point, searched from several starting structures in PBEsol, corrected for its size, and set against HSE06's band edges", "program": "VASP 6.6.1, with our DFT code for the band edges and the permittivity, and pydefect 0.10.1 for the correction", "known_error": "Seven anion vacancies' levels were 0.6 eV from measured ones on average; formation energies were 0.5 eV off for Schottky and Frenkel pairs, nearly all in halides, and a like calculation of neutral oxygen vacancies was 0.8 eV off."}, "notes": ["Charges from +3 to +1 were calculated, in a supercell of 50 atoms whose images lie 13.4 Å apart. There, at one mean-value k-point, away from Γ, VASP relaxed seven defect structures with PBEsol, and then, with r²SCAN+rVV10, the best at each charge that the defect held. A relaxation stops, often at its first step in the second functional, once it is predicted to gain under 4 meV more in the first or 8 meV in the second, and that gain is counted. One that runs out of steps may have up to 50 meV left. The size correction (after Kumagai and Oba) uses a static permittivity of 17 to 26 by axis.", "The remaining notes are on the crystal's structure and ground state.", "Without spin–orbit coupling, the gap in r²SCAN+rVV10 of a compound of Pb, Bi or Po can be far wider than the real one, as it is in PbTe and Bi₂Te₃.", "With spin–orbit coupling a gap in r²SCAN+rVV10 is usually too narrow, so it needn't be nearer the real one than the gap without."], "caution": "Some of these results are doubtful; see the notes after them.", "structure": {"cell": {"a": 7.299, "b": 14.372, "c": 7.096}, "sites": [["Ba", "8j", 0.207, 0.3647, 0], ["Zn", "4a", 0, 0, 0.25], ["Bi", "8j", 0.2088, 0.1129, 0]], "relaxed_in": "r²SCAN+rVV10", "starting_structure": "a measured one from the Crystallography Open Database"}, "values": {"host_band_gap_eV": 0.55, "stable_charges": [1, 0], "further_charges_may_be_stable": true, "transition_levels": [{"charges": "+1/0", "above_valence_band_eV": 0.53, "below_conduction_band_eV": 0.02, "kind": "shallow donor"}], "formation_energy_with_fermi_level_at_valence_band_top_eV": {"+3": 2.2, "+2": 1.75, "+1": 1.44, "0": 1.97}, "formation_energy_with_fermi_level_in_mid_gap_eV": 1.71, "growth_for_these_energies": {"favours_the_defect": "most", "chemical_potentials_from_elements_at_0_K_eV": {"Bi": -0.75}, "in_equilibrium_with": ["solid BaZn₁₃ from the Materials Project", "solid Ba₅Bi₄ (structure by analogy)"]}, "opposite_growth": {"chemical_potentials_from_elements_at_0_K_eV": {"Bi": -0.14}, "in_equilibrium_with": ["solid Ba₂Bi₃ from the Materials Project", "solid BaZn₁₃ from the Materials Project"], "adds_to_formation_energy_eV": 0.61}}, "ground_state": {"method": "r²SCAN+rVV10", "program": "our DFT code", "energy_above_hull_meV_per_atom": 0, "magnetic_order": "none"}, "notes_on_the_results": {"notes": ["Aligned by the mean electrostatic potential, HSE06's valence-band top lies 0.12 eV below r²SCAN+rVV10's, and its conduction-band bottom 0.16 eV above r²SCAN+rVV10's, whose gap is 0.27 eV with the supercell's settings. Spin–orbit coupling is left out, and may narrow that gap by up to about 1 eV. Unless it is said below, a deep level stays put while those edges move, so its depth changes by that edge's shift.", "The level (+1/0) is shallow: no supercell had that charge, and a hydrogen-like model with a calculated band mass of 0.61 free-electron masses binds it by roughly 0.02 eV.", "At a charge of +1, its 2 nearest Zn (at first 2.85 Å away) move about 0.4 Å inwards.", "At a charge of +3 it or the atoms near it can rearrange, but the best such structure that was found misses being stable by 0.77 eV where it comes nearest: its 2 nearest Zn (at first 2.85 Å away) move about 0.2 Å outwards.", "No run was made at a charge of 0, so a deeper state there isn't ruled out. No run was made at a negative charge, since the search stops where PBEsol shows no level of the defect's own for more electrons, so such a state isn't ruled out.", "At a charge of +2, where it isn't stable, the last carriers may be the band's own, which only so small a cell holds near the defect.", "The remaining notes are on the crystal's structure and ground state.", "Spin–orbit coupling takes the ground state's density of states at the Fermi level from 0.00 to 0.07 per eV per atom."]}, "run_times": {"this_property": ["Our DFT code, r²SCAN single point, 2 runs (10 atoms): 9 s (32 k-points) and 12 s (120 k-points) on 4 vCPUs (AMD EPYC).", "Our DFT code, r²SCAN single point with band energies (10 atoms, 72 k-points, bands at 80 k-points): 10 s on 16 vCPUs (AMD EPYC).", "Our DFT code, r²SCAN single point with band energies (10 atoms, 72 k-points, bands at 22 k-points): 17 s on 4 vCPUs (AMD EPYC).", "Our DFT code, HSE06 single point with band energies (10 atoms, 48 k-points, bands at 2 k-points): 96 s on 16 vCPUs (Intel Xeon).", "Our DFT code, r²SCAN single point with band energies (10 atoms, 48 k-points, bands at 4 k-points): 13 s on 4 vCPUs (Intel Xeon Platinum 8488C).", "Our DFT code, r²SCAN DFPT Γ-point phonons, permittivity and Born charges with their ground state (10 atoms, 120 k-points, 7×7×7 k-mesh for the density and further k-points of its own for the field's response): 11 s on one H100 GPU.", "pydefect, finite-size charge corrections, 10 runs: 2 to 5 s each on 4 vCPUs, summing to 26 s.", "Its runs, timed or not, include those on the perfect crystal, and any on an element, but not those behind its hull of competing phases."]}}